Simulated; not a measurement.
{"material": "amorphous SiO₂/largely crystalline HfO₂ with an oxide layer of 50% Mo and 50% Ta", "family": "dipole layers between amorphous silica and largely crystalline hafnia", "design": {"dopant": "Mo", "codopant": "Ta", "share": 50}, "added_cations_1e14_per_cm2": {"Mo": 3.63, "Ta": 3.63}, "method": "Learned potentials made this structure. NEP89 quenched the two films, and PET-MAD relaxed them, and then, with every mass set to 25 u, melted the middle of the stack at 5000 K, held it at 3200 K for 4.5 ps, cooled it to 1400 K in 9 ps and then to 100 K, and relaxed it. r²SCAN at 500 eV (PAW, Γ point, dipole correction) then relaxed it for up to 12 steps, towards 0.12 eV/Å. Atoms tagged 0 stayed where the potentials put them, and those tagged 2 moved as one body. The undoped stacks' and crystalline oxides' values were calculated beforehand in the DFT code, with the same PAW files. A threshold shift is the vacuum step of a blank, which is the same stack with a layer of HfO₂, less this stack's.", "check_against_measurements": "This method missed its check: for six elements, differences between mean shifts were 0.32 V off, where 0.25 was allowed and predicting no change gives 0.44. That supports a large change's direction, and not its size. The other quantities are unchecked. No measured shift was compared for Mo.", "limits": "There is no silicon channel, gate metal or fixed charge, and the layer was put at the interface by hand. The potentials have no explicit long-range electrostatics. PET-MAD's energies favour large dipoles more than r²SCAN's do, so it probably exaggerates differences between layers. The slab's free faces can set its gap. The melt's height is fixed by an assumed volume for each oxide, which the added thickness mostly repeats.", "note": "This is one small glass. Its step scatters from glass to glass by 0.6 to 1.2 V, depending on the layer, so only the mean of many is a prediction. A state's shares are as the DFT code divides it among the atoms, and another division would give other shares.", "zero_of_the_shifts": "The blank only adds HfO₂ to HfO₂, which should shift nothing, yet its vacuum step lies 0.26 ± 0.05 V from that of the stack with no layer, for an unknown cause. So the zero of these shifts is unsure by about that much, and those from the blank were mostly more negative than the measured ones.", "threshold_shift_of_all_cells_V": {"mean": -0.344, "standard_error": 0.074, "cells": 125, "mean_from_the_stack_with_no_layer": -0.078}, "r2SCAN": {"vacuum_step_hafnia_less_silica_eV": -0.515, "slab_gap_eV": 2.263, "highest_filled_state_shares": {"O": 0.95, "Si": 0.0, "Hf": 0.04, "Mo": 0.0, "Ta": 0.01}, "lowest_empty_state_shares": {"O": 0.42, "Si": 0.01, "Hf": 0.0, "Mo": 0.56, "Ta": 0.01}, "threshold_shift_V": -1.104, "largest_force_left_eV_per_angstrom": 1.029, "dopants": {"Mo": {"effective_coordination_number": 3.89, "oxygen_bond_angstrom": 1.78, "share_of_its_oxygens_on_Si": 0.24, "share_of_its_oxygens_on_Hf": 0.41}, "Ta": {"effective_coordination_number": 5.96, "oxygen_bond_angstrom": 1.997, "share_of_its_oxygens_on_Si": 0.17, "share_of_its_oxygens_on_Hf": 0.79}}, "Si_O_Si_bridges": 41, "oxygens_on_one_Si": 14, "O_O_bonds": 0}, "structure_from_the_learned_potentials": {"cell_angstrom": [10.5, 10.5, 31.0], "elements": "O O O O O O Si Si O Si Si O Si Si O O O Si O O O O O Si O Si O O O O O O Si O O Si Si Si O Si O O O O Si O O O Si O O Si Si Si O Si O O O Si O Si O O O Si O O O Si O O O Hf O Hf O O Hf O O O O O Hf Hf O O O O O O Hf O Hf O O O O Hf O O O O O O Hf Hf Hf Hf O O Hf O O O Hf Hf O O O Hf O O O Hf Hf Hf O Hf O O O Hf Hf O O Hf O O O O O Hf O O Mo O Ta O O O O O Ta Ta Mo O O O O O O Mo O O O O O O Ta Mo O O", "tags": "010010110101110000001111100001100101110110010101000011100010001111111111211221122212122212112112111122211112121122222122212122222121121112112111111111111111111111111111111111", "positions_angstrom": [[6.141, 8.973, 7.73], [10.236, 3.702, 12.158], [9.391, 1.949, 9.49], [10.166, 5.298, 6.684], [1.105, 7.917, 10.347], [6.963, 2.756, 8.843], [8.331, 3.192, 9.605], [9.227, 9.988, 12.753], [1.742, 6.793, 5.912], [4.587, 8.711, 10.864], [8.683, 5.002, 7.291], [7.842, 9.653, 13.414], [8.657, 3.618, 12.555], [2.862, 8.827, 13.444], [5.403, 3.307, 6.885], [3.148, 7.397, 8.089], [1.824, 9.548, 8.414], [3.17, 6.574, 6.685], [3.683, 3.306, 8.863], [4.172, 9.455, 9.48], [5.966, 9.104, 11.638], [8.476, 2.426, 13.622], [8.032, 4.989, 13.173], [3.126, 3.538, 10.365], [4.47, 7.129, 10.564], [0.199, 6.823, 6.435], [8.494, 9.266, 7.006], [4.538, 7.1, 5.956], [6.724, 8.22, 5.435], [3.023, 2.189, 11.276], [6.098, 1.404, 16.719], [7.877, 6.436, 7.069], [0.592, 8.653, 9.0], [1.676, 4.281, 10.474], [10.077, 9.801, 9.484], [9.046, 0.426, 9.938], [0.545, 7.711, 11.85], [6.858, 2.83, 16.761], [7.638, 0.006, 9.245], [6.698, 5.81, 12.808], [2.152, 4.738, 12.982], [3.407, 5.007, 6.936], [8.854, 4.558, 8.864], [0.214, 6.143, 11.89], [5.357, 8.448, 6.374], [3.45, 4.6, 15.43], [4.016, 9.436, 6.716], [3.591, 7.975, 14.567], [8.147, 7.855, 6.224], [7.968, 3.675, 6.605], [6.979, 1.038, 6.897], [7.304, 10.127, 7.718], [3.954, 8.057, 16.174], [5.17, 5.704, 10.35], [3.506, 9.075, 11.992], [4.506, 4.257, 7.852], [0.11, 7.644, 7.837], [5.345, 5.358, 8.765], [6.702, 7.297, 13.383], [3.329, 9.028, 8.164], [9.567, 7.525, 5.457], [6.842, 2.643, 7.233], [7.91, 3.366, 11.145], [7.46, 6.624, 17.859], [1.502, 8.049, 13.1], [6.467, 8.894, 13.203], [4.23, 4.542, 11.031], [3.795, 5.349, 18.115], [6.545, 5.773, 11.184], [0.935, 4.721, 11.864], [9.743, 8.594, 12.124], [8.96, 0.507, 11.536], [10.359, 3.497, 25.563], [1.471, 1.353, 21.321], [10.465, 7.662, 21.39], [10.358, 10.187, 24.038], [5.108, 9.069, 23.75], [6.772, 5.162, 21.906], [5.139, 6.469, 21.371], [5.107, 6.347, 23.551], [5.108, 3.818, 23.741], [6.856, 3.498, 25.56], [0.666, 2.163, 19.46], [8.608, 9.072, 23.745], [6.232, 9.986, 16.343], [6.858, 4.936, 24.031], [10.36, 6.303, 25.503], [10.356, 1.054, 25.514], [8.498, 8.308, 19.876], [1.607, 9.068, 23.746], [10.444, 5.215, 21.947], [3.432, 5.331, 21.835], [1.607, 7.595, 25.135], [3.341, 10.44, 21.956], [4.91, 1.612, 21.441], [8.609, 3.822, 23.749], [9.886, 4.01, 17.974], [2.044, 7.782, 19.743], [2.603, 7.783, 16.98], [5.667, 5.427, 17.513], [5.116, 1.096, 23.554], [8.608, 6.35, 23.548], [3.355, 8.743, 25.565], [6.844, 7.772, 21.571], [3.367, 7.849, 21.837], [9.871, 10.178, 18.404], [8.546, 1.317, 21.457], [1.608, 2.348, 25.139], [8.636, 6.707, 21.446], [5.107, 7.596, 25.137], [1.298, 5.258, 19.773], [1.211, 0.351, 11.76], [10.36, 4.934, 24.031], [3.358, 6.301, 25.507], [1.612, 6.345, 23.549], [10.356, 8.745, 25.562], [3.358, 10.182, 24.036], [0.172, 9.037, 19.861], [6.857, 6.304, 25.506], [6.858, 8.746, 25.563], [8.609, 1.102, 23.554], [10.266, 3.98, 20.268], [1.61, 3.815, 23.745], [8.597, 2.714, 19.847], [3.359, 3.495, 25.562], [3.359, 4.933, 24.032], [8.607, 7.6, 25.133], [5.109, 2.35, 25.136], [3.36, 1.053, 25.506], [9.71, 1.604, 18.205], [1.604, 1.095, 23.556], [10.2, 7.617, 18.212], [5.187, 7.027, 16.411], [6.858, 10.188, 24.038], [2.167, 6.317, 18.179], [10.244, 10.405, 21.558], [3.106, 2.41, 21.447], [8.608, 2.349, 25.14], [10.012, 0.173, 14.013], [10.331, 2.542, 21.775], [6.862, 1.055, 25.514], [9.149, 6.224, 16.1], [4.993, 8.069, 19.92], [1.706, 6.408, 21.455], [0.281, 1.533, 16.485], [1.127, 2.17, 13.763], [10.14, 4.869, 16.417], [7.842, 0.378, 19.802], [6.731, 9.354, 20.256], [10.195, 3.844, 14.951], [6.857, 9.206, 18.227], [5.351, 5.104, 13.431], [5.275, 2.939, 19.985], [8.187, 8.889, 16.242], [9.873, 1.865, 14.898], [3.459, 9.175, 20.493], [2.221, 1.258, 12.747], [5.863, 5.508, 19.67], [4.419, 9.504, 16.744], [6.944, 3.681, 18.183], [8.418, 2.264, 16.418], [6.145, 4.057, 15.988], [2.724, 10.415, 13.914], [8.459, 8.044, 17.786], [1.874, 10.247, 19.938], [4.996, 10.493, 20.114], [5.677, 9.551, 14.435], [3.863, 2.543, 13.705], [1.277, 5.462, 16.576], [8.614, 5.227, 20.127], [6.87, 3.865, 20.228], [3.759, 4.275, 13.826], [6.914, 10.372, 21.95], [6.894, 2.536, 21.756]]}, "structure_after_r2SCAN": {"cell_angstrom": [10.5, 10.5, 31.0], "elements": "O O O O O O Si Si O Si Si O Si Si O O O Si O O O O O Si O Si O O O O O O Si O O Si Si Si O Si O O O O Si O O O Si O O Si Si Si O Si O O O Si O Si O O O Si O O O Si O O O Hf O Hf O O Hf O O O O O Hf Hf O O O O O O Hf O Hf O O O O Hf O O O O O O Hf Hf Hf Hf O O Hf O O O Hf Hf O O O Hf O O O Hf Hf Hf O Hf O O O Hf Hf O O Hf O O O O O Hf O O Mo O Ta O O O O O Ta Ta Mo O O O O O O Mo O O O O O O Ta Mo O O", "tags": "010010110101110000001111100001100101110110010101000011100010001111111111211221122212122212112112111122211112121122222122212122222121121112112111111111111111111111111111111111", "positions_angstrom": [[6.141, 8.973, 7.73], [10.235, 3.705, 12.18], [9.391, 1.949, 9.49], [10.166, 5.298, 6.684], [1.031, 7.907, 10.366], [6.963, 2.756, 8.843], [8.332, 3.188, 9.601], [9.149, 9.971, 12.74], [1.742, 6.793, 5.912], [4.573, 8.666, 10.856], [8.683, 5.002, 7.291], [7.725, 9.778, 13.409], [8.647, 3.578, 12.557], [2.786, 8.771, 13.47], [5.403, 3.307, 6.885], [3.148, 7.397, 8.089], [1.824, 9.548, 8.414], [3.17, 6.574, 6.685], [3.683, 3.306, 8.863], [4.172, 9.455, 9.48], [5.895, 9.174, 11.649], [8.459, 2.354, 13.59], [7.986, 4.91, 13.215], [3.142, 3.556, 10.371], [4.6, 7.125, 10.437], [0.199, 6.823, 6.435], [8.494, 9.266, 7.006], [4.538, 7.1, 5.956], [6.724, 8.22, 5.435], [3.108, 2.197, 11.266], [6.256, 1.268, 16.638], [7.877, 6.436, 7.069], [0.592, 8.653, 9.0], [1.679, 4.278, 10.5], [10.077, 9.801, 9.484], [9.047, 0.425, 9.93], [0.442, 7.746, 11.87], [6.698, 2.837, 16.703], [7.638, 0.006, 9.245], [6.702, 5.796, 12.822], [2.187, 4.72, 12.979], [3.407, 5.007, 6.936], [8.854, 4.558, 8.864], [0.236, 6.155, 11.967], [5.357, 8.448, 6.374], [3.243, 4.678, 15.493], [4.016, 9.436, 6.716], [3.252, 7.909, 14.724], [8.147, 7.855, 6.224], [7.968, 3.675, 6.605], [6.979, 1.038, 6.897], [7.304, 10.127, 7.718], [3.633, 8.032, 16.325], [5.223, 5.676, 10.346], [3.464, 8.694, 12.015], [4.506, 4.257, 7.852], [0.11, 7.644, 7.837], [5.345, 5.358, 8.765], [6.828, 7.314, 13.29], [3.329, 9.028, 8.164], [9.567, 7.525, 5.457], [6.842, 2.643, 7.233], [7.919, 3.342, 11.14], [7.105, 6.417, 17.909], [1.304, 8.253, 13.128], [6.414, 8.888, 13.195], [4.243, 4.561, 11.027], [3.323, 5.224, 18.12], [6.582, 5.7, 11.197], [0.945, 4.725, 11.896], [9.562, 8.542, 12.087], [8.971, 0.509, 11.523], [9.945, 3.306, 25.618], [1.118, 1.18, 21.406], [10.038, 7.486, 21.452], [9.943, 9.997, 24.092], [4.694, 8.878, 23.805], [6.355, 4.968, 21.932], [4.726, 6.264, 21.422], [4.693, 6.156, 23.606], [4.694, 3.627, 23.796], [6.442, 3.307, 25.615], [0.37, 1.995, 19.538], [8.193, 8.882, 23.8], [6.013, 9.835, 16.374], [6.443, 4.745, 24.086], [9.946, 6.113, 25.558], [9.941, 0.863, 25.569], [8.074, 8.123, 19.943], [1.193, 8.877, 23.801], [10.038, 5.037, 21.999], [3.022, 5.151, 21.872], [1.193, 7.404, 25.189], [2.962, 10.247, 22.011], [4.567, 1.392, 21.48], [8.194, 3.632, 23.803], [9.712, 3.845, 18.106], [1.602, 7.632, 19.833], [2.327, 7.784, 17.208], [5.223, 5.278, 17.566], [4.701, 0.906, 23.608], [8.194, 6.159, 23.603], [2.94, 8.553, 25.62], [6.436, 7.584, 21.64], [2.962, 7.668, 21.903], [9.484, 10.104, 18.529], [8.175, 1.144, 21.504], [1.194, 2.158, 25.194], [8.231, 6.509, 21.508], [4.693, 7.406, 25.192], [0.916, 5.124, 19.834], [1.306, 0.314, 11.709], [9.946, 4.743, 24.086], [2.944, 6.11, 25.561], [1.198, 6.154, 23.603], [9.942, 8.554, 25.616], [2.943, 9.991, 24.091], [-0.247, 8.9, 19.966], [6.443, 6.113, 25.56], [6.444, 8.555, 25.618], [8.195, 0.911, 23.608], [9.901, 3.826, 20.314], [1.195, 3.625, 23.799], [8.246, 2.506, 19.846], [2.945, 3.304, 25.616], [2.944, 4.743, 24.086], [8.193, 7.409, 25.188], [4.695, 2.159, 25.19], [2.946, 0.862, 25.561], [9.473, 1.516, 18.244], [1.19, 0.904, 23.611], [9.784, 7.485, 18.27], [4.84, 6.979, 16.583], [6.444, 9.997, 24.093], [1.703, 6.222, 18.212], [9.839, 10.222, 21.645], [2.766, 2.207, 21.508], [8.194, 2.159, 25.195], [10.022, 0.094, 13.947], [9.945, 2.358, 21.812], [6.448, 0.864, 25.568], [8.474, 5.607, 16.038], [4.585, 7.862, 19.978], [1.296, 6.245, 21.519], [-0.031, 1.312, 16.488], [1.147, 2.045, 13.76], [9.721, 4.56, 16.43], [7.427, 0.164, 19.924], [6.308, 9.162, 20.345], [10.35, 3.727, 14.921], [6.469, 9.035, 18.283], [5.286, 5.246, 13.47], [4.943, 2.673, 19.963], [7.832, 8.663, 16.291], [9.882, 1.806, 14.812], [3.048, 8.982, 20.555], [2.291, 1.243, 12.698], [5.431, 5.292, 19.695], [4.132, 9.531, 16.695], [6.64, 3.59, 18.177], [8.327, 2.642, 16.313], [5.712, 3.922, 15.994], [2.928, 10.407, 13.771], [8.036, 7.869, 17.89], [1.463, 10.081, 20.03], [4.575, 10.288, 20.134], [5.534, 9.348, 14.443], [3.856, 2.602, 13.776], [0.631, 5.644, 16.614], [8.227, 5.039, 20.18], [6.492, 3.665, 20.232], [3.743, 4.325, 13.932], [6.404, 10.209, 22.019], [6.539, 2.376, 21.785]]}, "run_times": ["melt and quench of 2 cells with the learned potential PET-MAD, 64 runs (174 atoms): 3,138 to 5,772 s each on 4 vCPUs (AMD EPYC, Intel Xeon).", "r²SCAN relaxation, 128 runs (174 atoms): 139 to 947 s each on 16 vCPUs (AMD EPYC, Intel Xeon).", "HSE06 single point, 4 runs (174 atoms): 534 to 1,585 s each on 16 vCPUs (AMD EPYC, Intel Xeon)."]}